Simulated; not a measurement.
{"formula": "Sr6IrIn2", "space_group": "P2_1/c", "property": "orbital make-up of the electronic states", "method": {"name": "r²SCAN, with Löwdin's projections of the states", "program": "our DFT code", "known_error": "In our tests on 61 crystals, our DFT code and VASP agreed within 0.05 eV on a centre and 1 point on a share nine times in ten, but another choice of orbitals often changes a share by 10 to 60% of itself, and typically moves a centre by 0.1 eV, or by 0.3 for an early metal's d and 0.7 for a metal's p."}, "notes": ["Our DFT code projects the states on free atoms' orbitals, made orthogonal by Löwdin's method, and our own script averages over energy, so counts and shares are approximate.", "A shell's centre is the mean energy of the middle 80% of its filled states, over all its element's atoms, and its marks are the means around their 10% and 90% points. Its count includes its share of the bonds, so a formally empty shell has one too.", "Energies are from the Fermi level, and states are counted down to −12 eV, or −17 for In 5s and In 5p. A shell may have gaps between its marks, so its centre is a mean and needn't be a level. Weight in a distant band can pull a mark far out, and the centre too.", "Densities of states are of both spins, and are converged to about 5%, except beside narrow peaks and in dips. Those at the Fermi level are averaged over about 0.1 eV, so beside a steep edge they take in its tail.", "The rest of the states lies in shells that aren't named, such as most elements' outer s, or in no orbital, as between the atoms. Most metals' empty p shells aren't projected on, so their neighbours' counts and shares take in part of that weight.", "The empty d shell of Sr is projected on for the shares, and not for the counts.", "The d shell of Sr is wide enough to take in part of the neighbours' states, so its weight at the Fermi level can be too high.", "These states are calculated without spin–orbit coupling, which would split In 5p and Ir 5d.", "The remaining notes are on the crystal's structure and ground state.", "r²SCAN can give a metal moments that are too large, or that the real one lacks, and can choose the wrong order."], "values": {"filled_shells": {"Ir 5d": {"electrons_per_atom": 9.0, "centre_eV": -1.78, "lower_mark_eV": -2.0, "upper_mark_eV": -1.4}, "In 5s": {"electrons_per_atom": 1.7, "centre_eV": -5.09, "lower_mark_eV": -5.6, "upper_mark_eV": -3.2}, "In 5p": {"electrons_per_atom": 3.3, "centre_eV": -0.91, "lower_mark_eV": -2.0, "upper_mark_eV": -0.2}}, "states_at_the_fermi_level_per_eV_per_atom": 0.54, "mean_states_per_eV_per_atom_in_ranges_from_the_fermi_level": {"−1.5 to 0 eV": 0.72, "−0.3 to 0 eV": 0.65, "0 to 0.3 eV": 0.55, "0 to 1.5 eV": 0.84}, "shares_at_the_fermi_level_percent": {"Sr 4d": 43, "In 5p": 40, "Ir 5d": 4, "In 5s": 1, "the rest": 13}, "states_at_the_fermi_level_per_eV_per_atom_of_its_element": {"Sr 4d": 0.35, "Ir 5d": 0.18, "In 5s": 0.017, "In 5p": 0.98}}, "structure": {"cell": {"a": 7.415, "b": 9.074, "c": 13.129, "beta": 123.53}, "sites": [["Sr", "4e", 0.139, 0.033, 0.2512], ["Sr", "4e", 0.2017, 0.7035, 0.0585], ["Sr", "4e", 0.3836, 0.1573, 0.0548], ["Ir", "2a", 0, 0, 0], ["In", "4e", 0.2919, 0.1104, 0.7411]], "relaxed_in": "r²SCAN", "starting_structure": "a calculated one from the Alexandria database"}, "ground_state": {"method": "r²SCAN", "program": "our DFT code", "energy_above_hull_meV_per_atom": 65, "magnetic_order": "ferromagnetic"}, "notes_on_the_results": {"notes": ["Within 1.5 eV of the Fermi level the density of states, per eV and atom and averaged over about 0.1 eV, is highest (1.19) at +1.15 eV. Within 1.5 eV of the Fermi level it is lowest (0.52) at +0.10 eV."]}, "run_times": {"this_property": ["Our DFT code, r²SCAN single point with density of states, 2 runs (18 atoms, 80 k-points, 432-point k-mesh for the density of states, spin-polarised): 5.0 to 5.7 min each on 16 vCPUs (AMD EPYC).", "Of these, the runs added for the analysis of the shells (methods run: r²SCAN) used 81 vCPU-minutes.", "Of these, the runs added for the analysis of the Fermi level (methods run: r²SCAN) used 92 vCPU-minutes.", "A calculation may also rest on runs that weren't added for it."]}}